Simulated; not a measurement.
{"defect": "interstitial O", "place": "0.3 Å into the monoclinic HfO₂ from interface 2, monoclinic HfO₂(001) over amorphous SiO₂", "stack": "monoclinic HfO₂(001) on amorphous SiO₂", "series": ["interstitial O in a stack of monoclinic HfO₂(001) on amorphous SiO₂, by its depth at interface 2, monoclinic HfO₂(001) over amorphous SiO₂"], "model": "The clean cell has 267 atoms and is 11.5 × 11.6 Å in the plane. It repeats 13 Å of monoclinic HfO₂ and 14 Å of amorphous SiO₂, with no vacuum. The periodic stack has 13 Å of monoclinic HfO₂(001), at its own lattice, and 14 Å of amorphous SiO₂, with two abrupt interfaces and no hydrogen. The glass was melted and quenched between the crystal's faces, with springs to keep the crystal whole, on the learned potential NEP89, and then annealed on the learned potential PET-MAD, while a restraint kept the layers from polarising along the normal. This one was chosen from 8 that r²SCAN relaxed, by their energies, gaps, built-in fields and odd coordinations. r²SCAN aged it by keeping whichever of 377 local disturbances lowered it, and relaxed its atoms and its period. It is one model of many possible local structures.", "method": "Plane-wave PAW DFT in our DFT code, with waves that fade out about a cutoff of 510 eV and end at 561, the one k-point (¼, ¼, ¼) and 0.01 eV of Gaussian smearing. The meta-GGA r²SCAN and the screened hybrid HSE06 each relaxed all the atoms, at a fixed lattice. The learned potential PET-MAD, which knows no charge, relaxed 76 starts near this site and proposed 30 forms. Rough neutral single points, and then the relaxed states' orbitals, suggested which charges could be stable with the Fermi level between about -0.6 and 6.9 eV on HSE06's scale below. No charge past ±4 was tried, nor past ±2 in a cell that differs from the clean one only by an O atom or an added H. r²SCAN relaxed the likeliest forms, and some that were built by rule, with the charge +2, +1, 0, −1 or −2. In each charge that it held, it also relaxed any new form among the lowest two that another learned potential found from those forms and 32 or more distortions. That search had two rounds, whose starts and forms are counted together, repeats included. The second had more and other distortions, and handed up to twice as many forms to r²SCAN. HSE06 relaxed the lowest of them and further starts, with the charge +2, +1, 0, −1 or −2. Each charge's lowest state was then solved again, in every functional, with a free spin and a search for lower electronic states. A charge counts only if it stays at the defect. Its periodic images are removed by this study's own solution of Komsa and Pasquarello's model, with a Gaussian charge and a fitted dipole between layers of calculated permittivity, lined up at the far atoms. As a check, HSE06 relaxed each state again in a cell of twice the area, without that search. A layer's band edges are calculated apart, in the same functional on a k-mesh, and lined up by the potential at its inner atoms. They are the bulk material's, and lack a thin layer's confinement, though a monolayer's are those of the lone sheet. A crystal's have r²SCAN's shift from spin–orbit coupling, which nothing else has, and a glass's lie in the tails of its bands. No energy has vibrations or temperature.", "known_errors": "Against 10 measured levels of dangling bonds at Si and SiC under SiO₂, HSE06 was 0.58 eV off on average (28% of the gap). That failed our check, as it did no better between like cases than predicting no change. On Si its +1/0 levels were on average 0.31 eV too low (28%), and its 0/−1 levels 0.13 eV too high (12%). On SiC those of a C adatom over a second-layer C, which may not be the measured centre, were 2.01 eV too high (62%). Against 46 measured levels of main-group defects in bulk crystals, placed in the middle of such stacks' channels, HSE06 gave a value for 43, and was 0.13 eV off on average (7% of the gap). That missed our marks, but beat predicting no change between like cases. Against 24 measured levels of transition metals placed likewise, HSE06 was 0.18 eV off on average (13% of the gap). That passed our check. Against 9 measured levels in insulators, which are less surely assigned, HSE06 gave a value for 7, and was 0.54 eV off on average (8% of the insulator's calculated gap), mostly too low. That missed our marks, but beat predicting no change between like cases. Against 36 measured valence offsets at insulators, HSE06 was 0.73 eV off on average (36% of their size), mostly too low. That missed our marks, but beat predicting no change between like cases. HSE06's isotropic hyperfine couplings were a median of 22% from 9 measured ones. That missed our marks, but beat predicting no change between like cases. This stack's HSE06 barrier for holes from monoclinic HfO₂ into amorphous SiO₂, as a mean over its interfaces, is 0.44 eV (43%) under the median of 2 laboratories' measurements. A 4×4 k-mesh moved r²SCAN's formation energies of seven defects by up to 0.03 eV (about 1%) in a stack on Si that is 12 Å wide, and a Si vacancy's by 0.18 eV (about 5%) in one of 11 Å. The search for forms had one round unless the method says two, and it can miss a lower one, above all in a glass. After one round, a harder search put some charge over 0.1 eV lower in r²SCAN in 18 of 70 random defects, by 0.55 eV on average (19% of those formation energies) and up to 1.3. After two, a third round did so in 8 of 50 others, by 0.47 eV on average (23% of those formation energies) and up to 1.0. A state with fewer than two unpaired electrons had our DFT code's light search for lower electronic states, and its standard one lowered none of 180 such states. In 139 defects, VASP's r²SCAN levels on the same structures differed by 0.02 eV on average (0.8% of the first layer's HSE06 gap).", "notes": ["In HSE06's charge +1 the added atom has pushed one of the stack's own over 2 Å away. The place given is the added atom's, and the trap may lie several Å from it.", "In charge +1 it lies 1.6 Å into the amorphous SiO₂ from interface 2, monoclinic HfO₂(001) over amorphous SiO₂."], "conventions": "Edges, levels and orbitals count from each functional's own valence edge of monoclinic HfO₂, where that layer comes nearest to the defect. A formation energy has the Fermi level there, and exchanges atoms with O₂ molecules. Atoms keep their numbers in the clean stack. The near atoms' places count from the defect's centre, with z across the layers. Each is at its periodic image nearest that, so a bond may cross the cell's edge. An IAO charge is an atom's charge in our DFT code's intrinsic atomic orbitals. A distortion includes any shift of whole layers against each other, which so small a cell can exaggerate.", "band_edges_eV": {"HSE06": {"monoclinic HfO₂": {"valence": 0.0, "conduction": 5.68}, "amorphous SiO₂": {"valence": -0.61, "conduction": 6.86}}, "HISS": {"monoclinic HfO₂": {"valence": 0.0, "conduction": 6.51}, "amorphous SiO₂": {"valence": -0.67, "conduction": 7.87}}, "TASK": {"monoclinic HfO₂": {"valence": 0.0, "conduction": 5.51}, "amorphous SiO₂": {"valence": -0.54, "conduction": 7.95}}, "r²SCAN": {"monoclinic HfO₂": {"valence": 0.0, "conduction": 4.58}, "amorphous SiO₂": {"valence": -0.5, "conduction": 5.86}}, "G₀W₀ from HSE06, in the bulk crystal, on HSE06's scale, with no like correction to the defect's levels": {"known_error": "G₀W₀'s edges aren't shown to be better than the hybrids'. It has no vertex terms or vibrations, its gap of Si is 1.41 eV, or 26% over the 1.12 measured at room temperature, and a start from r²SCAN made seven crystals' gaps 6 to 15% narrower.", "monoclinic HfO₂": {"valence": -0.84, "conduction": 5.76}}}, "lowest held charges as the Fermi level rises through the gap of monoclinic HfO₂": {"HSE06": ["+2", "+1", "0", "−2"], "HISS": ["+2", "+1", "0", "−2"], "TASK": ["+1", "0", "−2"], "r²SCAN": ["+1", "0", "−2"]}, "charge_transition_levels": [{"charges": "+2/+1", "eV": {"HSE06": 0.56, "HISS": 1.07, "TASK": -0.61, "r²SCAN": -0.22}, "against monoclinic HfO₂": {"in the gap": ["HSE06", "HISS"], "under the valence edge": ["TASK", "r²SCAN"]}, "in_HSE06": {"both_charges_can_be_the_lowest": true, "mass_weighted_distortion_angstrom_root_u": 12.0, "note": "The two charges differ in their bonds, so the distortion and any relaxation energy include that rebonding, which may have a barrier.", "from the edges of monoclinic HfO₂, eV": {"over_valence": 0.56, "under_conduction": 5.12}, "from the edges of amorphous SiO₂, eV": {"over_valence": 1.17, "under_conduction": 6.3}, "at the fixed atoms of charge +2": {"vertical_level_eV": 5.3, "relaxation_energy_eV": 4.74}, "eV in a cell of twice the area": 0.68}}, {"charges": "+1/0", "eV": {"HSE06": 1.92, "HISS": 2.42, "TASK": 1.62, "r²SCAN": 1.1}, "against monoclinic HfO₂": {"in the gap": ["HSE06", "HISS", "TASK", "r²SCAN"]}, "in_HSE06": {"both_charges_can_be_the_lowest": true, "mass_weighted_distortion_angstrom_root_u": 16.4, "note": "The two charges differ in their bonds, so the distortion and any relaxation energy include that rebonding, which may have a barrier.", "from the edges of monoclinic HfO₂, eV": {"over_valence": 1.92, "under_conduction": 3.76}, "from the edges of amorphous SiO₂, eV": {"over_valence": 2.53, "under_conduction": 4.94}, "at the fixed atoms of charge +1": {"vertical_level_eV": 4.03, "relaxation_energy_eV": 2.11}, "eV in a cell of twice the area": 1.93}}, {"charges": "0/−1", "eV": {"HSE06": 2.81, "HISS": 3.34, "TASK": 2.08, "r²SCAN": 1.82}, "against monoclinic HfO₂": {"in the gap": ["HSE06", "HISS", "TASK", "r²SCAN"]}, "in_HSE06": {"both_charges_can_be_the_lowest": false, "mass_weighted_distortion_angstrom_root_u": 5.1, "note": "The two charges differ in their bonds, so the distortion and any relaxation energy include that rebonding, which may have a barrier.", "from the edges of monoclinic HfO₂, eV": {"over_valence": 2.81, "under_conduction": 2.87}, "from the edges of amorphous SiO₂, eV": {"over_valence": 3.42, "under_conduction": 4.05}, "at the fixed atoms of charge −1": {"vertical_level_eV": 0.31, "relaxation_energy_eV": 2.5}, "eV in a cell of twice the area": 2.79}}, {"charges": "0/−2", "eV": {"HSE06": 2.51, "HISS": 3.11, "TASK": 1.81, "r²SCAN": 1.69}, "against monoclinic HfO₂": {"in the gap": ["HSE06", "HISS", "TASK", "r²SCAN"]}, "in_HSE06": {"both_charges_can_be_the_lowest": true, "mass_weighted_distortion_angstrom_root_u": 9.5, "note": "The two charges differ in their bonds, so the distortion and any relaxation energy include that rebonding, which may have a barrier.", "from the edges of monoclinic HfO₂, eV": {"over_valence": 2.51, "under_conduction": 3.17}, "from the edges of amorphous SiO₂, eV": {"over_valence": 3.12, "under_conduction": 4.35}, "eV in a cell of twice the area": 2.48}}, {"charges": "−1/−2", "eV": {"HSE06": 2.21, "HISS": 2.87, "TASK": 1.53, "r²SCAN": 1.55}, "against monoclinic HfO₂": {"in the gap": ["HSE06", "HISS", "TASK", "r²SCAN"]}, "in_HSE06": {"both_charges_can_be_the_lowest": false, "mass_weighted_distortion_angstrom_root_u": 6.8, "note": "The two charges differ in their bonds, so the distortion and any relaxation energy include that rebonding, which may have a barrier.", "from the edges of monoclinic HfO₂, eV": {"over_valence": 2.21, "under_conduction": 3.47}, "from the edges of amorphous SiO₂, eV": {"over_valence": 2.82, "under_conduction": 4.65}, "at the fixed atoms of charge −1": {"vertical_level_eV": 4.33, "relaxation_energy_eV": 2.11}, "at the fixed atoms of charge −2": {"vertical_level_eV": 0.7, "relaxation_energy_eV": 1.52}, "eV in a cell of twice the area": 2.16}}], "U = E(q+1) + E(q−1) − 2E(q), in eV, by q": {"+1": {"HSE06": 1.35, "HISS": 1.35, "TASK": 2.23, "r²SCAN": 1.32}, "0": {"HSE06": 0.89, "HISS": 0.92, "TASK": 0.47, "r²SCAN": 0.73}, "−1": {"HSE06": -0.6, "HISS": -0.47, "TASK": -0.55, "r²SCAN": -0.28}}, "charge_states": [{"charge": "+2", "formation_energy_eV": {"HSE06": -1.54, "HISS": -2.62, "r²SCAN": -0.09}, "in_HSE06": {"net_spin_moment_mu_B": 0, "atoms": [{"atom": "O268", "bonds_angstrom": {"O131": 1.413, "O143": 1.417}, "bond_angles_degrees": [110.8], "iao_charge": 0.01}], "new_bonds_angstrom": {"O131–O268": 1.41, "O143–O268": 1.42}, "largest_move_of_a_host_atom_angstrom": {"within 5 Å": 0.48, "beyond": 0.2}, "localised_orbitals": [{"eV": 4.73, "spin": "both", "filling": 0.0, "share_on_the_near_atoms": 0.76, "largest_shares": {"O268": 0.2, "O143": 0.14, "O131": 0.11, "Hf2": 0.11}}], "included_correction_for_periodic_images_eV": 0.2, "near_atoms_angstrom": {"O268": [-0.33, -0.57, -0.33], "O131": [-1.0, 0.14, 0.69], "O143": [-0.24, -1.95, -0.01], "Hf7": [0.46, 1.46, 1.45], "O119": [1.34, -0.41, 2.21], "O230": [1.88, -0.49, -1.83], "O258": [1.49, 2.22, -0.2], "Hf2": [1.51, -2.03, 1.04], "O203": [-2.95, -0.33, -1.04], "O208": [-0.34, -0.7, -3.11], "O148": [0.71, 1.65, -2.71], "Si182": [1.04, 0.11, -3.08], "Hf4": [-3.21, 0.17, 0.83], "Si173": [0.86, 2.86, -1.65], "O193": [3.21, -1.22, 0.16], "O125": [-0.6, 3.11, 1.56], "Si172": [3.34, -0.3, -1.23]}}, "change of HSE06's formation energy in a cell of twice the area, eV": -0.1, "higher_forms_without_the_electronic_search": {"r²SCAN": [{"eV_higher": 0.68, "net_spin_moment_mu_B": 0, "new_bonds_angstrom": {"Hf2–O96": 2.14, "Hf2–O268": 2.23, "O143–O268": 1.25}, "broken_bonds_angstrom": {"Hf2–O143": 2.99, "Hf8–O143": 4.42}}]}}, {"charge": "+1", "formation_energy_eV": {"HSE06": -0.97, "HISS": -1.56, "r²SCAN": -0.31}, "in_HSE06": {"net_spin_moment_mu_B": 1, "atoms": [{"atom": "O268", "bonds_angstrom": {"Si172": 1.593, "Si182": 1.609}, "bond_angles_degrees": [139.8], "iao_charge": -0.92}, {"atom": "O230", "bonds_angstrom": {"O143": 1.311, "Hf2": 2.148}, "bond_angles_degrees": [70.6], "iao_charge": -0.13, "iao_charge_in_the_clean_stack": -0.92}, {"atom": "O143", "bonds_angstrom": {"O230": 1.311, "Hf2": 2.112, "Hf8": 2.738}, "bond_angles_degrees": [73.6, 107.0, 119.8], "iao_charge": -0.21, "iao_charge_in_the_clean_stack": -0.7}, {"atom": "Si172", "bonds_angstrom": {"O139": 1.591, "O268": 1.593, "O229": 1.61, "O193": 1.657}, "bond_angles_degrees": [101.4, 105.0, 110.5, 110.7, 113.6, 114.7], "iao_charge": 1.77, "iao_charge_in_the_clean_stack": 1.74}, {"atom": "Si182", "bonds_angstrom": {"O208": 1.603, "O268": 1.609, "O148": 1.614, "O150": 1.627}, "bond_angles_degrees": [105.8, 105.9, 106.8, 107.8, 108.6, 121.4], "iao_charge": 1.84, "iao_charge_in_the_clean_stack": 1.84}], "new_bonds_angstrom": {"Hf2–O96": 2.35, "Hf2–O230": 2.15, "O143–O230": 1.31, "Si172–O268": 1.59, "Si182–O268": 1.61}, "broken_bonds_angstrom": {"Si172–O230": 3.45, "Si182–O230": 3.65}, "largest_move_of_a_host_atom_angstrom": {"within 5 Å": 2.37, "beyond": 0.28}, "hirshfeld_spins": {"O230": 0.55, "O143": 0.4}, "hyperfine_couplings_MHz": [{"atom": "O230", "isotope": "O-17", "isotropic": -48.4, "principal_values": [-254.4, 51.1, 57.9]}, {"atom": "O143", "isotope": "O-17", "isotropic": -42.0, "principal_values": [-194.2, 30.8, 37.4]}, {"atom": "O102", "isotope": "O-17", "isotropic": -6.3, "principal_values": [-11.9, -3.5, -3.4]}, {"atom": "O131", "isotope": "O-17", "isotropic": -2.4, "principal_values": [-4.5, -1.4, -1.4]}], "localised_orbitals": [{"eV": 3.14, "spin": "down", "filling": 0.0, "share_on_the_near_atoms": 0.92, "largest_shares": {"O230": 0.52, "O143": 0.38}}], "included_correction_for_periodic_images_eV": 0.02, "near_atoms_angstrom": {"O131": [-1.01, 0.48, 0.44], "Hf7": [0.37, 1.42, 1.35], "O143": [0.13, -2.01, -0.05], "O119": [1.3, -0.36, 2.17], "O268": [1.94, -0.36, -1.85], "O258": [1.53, 2.24, -0.21], "O230": [1.05, -2.65, -0.73], "Hf2": [1.86, -2.04, 1.17], "Hf4": [-2.91, 0.25, 0.69], "O208": [-0.34, -0.67, -3.07], "Si182": [1.04, 0.15, -3.07], "O203": [-3.05, -0.32, -1.16], "O148": [0.69, 1.69, -2.75], "Si173": [0.86, 2.87, -1.64], "O193": [3.35, -1.13, 0.09], "O125": [-0.57, 3.17, 1.61], "Si172": [3.43, -0.22, -1.28], "Hf8": [-1.81, -3.41, 1.28], "O139": [3.87, 1.27, -0.94], "O150": [1.84, -0.27, -4.42], "O229": [4.54, -0.94, -2.2]}}, "change of HSE06's formation energy in a cell of twice the area, eV": 0.01, "higher_forms_without_the_electronic_search": {"r²SCAN": [{"eV_higher": 0.42, "net_spin_moment_mu_B": 1, "new_bonds_angstrom": {"Hf7–O268": 2.22, "O131–O268": 1.33}}, {"eV_higher": 0.7, "net_spin_moment_mu_B": 1, "new_bonds_angstrom": {"Hf4–O268": 2.31, "Hf7–O268": 2.18, "O131–O268": 1.37}}]}}, {"charge": "0", "formation_energy_eV": {"HSE06": 0.94, "HISS": 0.86, "r²SCAN": 0.79}, "in_HSE06": {"net_spin_moment_mu_B": 0, "atoms": [{"atom": "O268", "bonds_angstrom": {"O131": 1.446, "Hf7": 2.057, "Hf2": 2.491}, "bond_angles_degrees": [69.7, 99.4, 100.4], "iao_charge": -0.39}], "new_bonds_angstrom": {"Hf2–O268": 2.49, "Hf7–O268": 2.06, "O131–O268": 1.45}, "largest_move_of_a_host_atom_angstrom": {"within 5 Å": 0.61, "beyond": 0.13}, "localised_orbitals": [{"eV": 0.3, "spin": "both", "filling": 1.0, "share_on_the_near_atoms": 0.74, "largest_shares": {"O268": 0.28, "O143": 0.22, "O131": 0.17, "O123": 0.05}}], "included_correction_for_periodic_images_eV": 0.0, "near_atoms_angstrom": {"O268": [0.0, 0.0, 0.0], "O131": [-1.06, 0.11, 0.97], "Hf7": [0.47, 1.41, 1.42], "Hf2": [1.19, -1.99, 0.91], "O230": [1.82, -0.58, -1.73], "O143": [-0.35, -2.61, 0.0], "O119": [1.36, -0.41, 2.3], "O258": [1.56, 2.33, -0.16], "O203": [-2.86, -0.38, -1.05], "Si182": [1.02, 0.06, -2.97], "O208": [-0.37, -0.72, -3.06], "O148": [0.77, 1.61, -2.66], "Hf4": [-3.16, 0.13, 0.82], "Si173": [0.89, 2.85, -1.61], "O193": [3.18, -1.23, 0.25], "O125": [-0.65, 3.06, 1.54], "Si172": [3.3, -0.34, -1.14]}}, "change of HSE06's formation energy in a cell of twice the area, eV": 0.02, "higher_forms_without_the_electronic_search": {"HSE06": [{"eV_higher": 0.03, "net_spin_moment_mu_B": 0, "new_bonds_angstrom": {"Hf2–O230": 1.99, "O143–O230": 1.46, "Si172–O268": 1.59, "Si182–O268": 1.6}, "broken_bonds_angstrom": {"Si172–O230": 3.6, "Si182–O230": 3.56}}], "r²SCAN": [{"eV_higher": 0.06, "net_spin_moment_mu_B": 0, "new_bonds_angstrom": {"Hf2–O230": 2.0, "O143–O230": 1.49, "Si172–O268": 1.6, "Si182–O268": 1.61}, "broken_bonds_angstrom": {"Si172–O230": 3.6, "Si182–O230": 3.55}}, {"eV_higher": 0.12, "net_spin_moment_mu_B": 0, "new_bonds_angstrom": {"Hf4–O268": 2.1, "Hf7–O268": 2.08, "O131–O268": 1.5}}, {"eV_higher": 0.23, "net_spin_moment_mu_B": 0, "new_bonds_angstrom": {"Hf4–O268": 1.93, "Hf7–O268": 1.92, "Hf8–O131": 2.29, "Hf14–O131": 2.25, "O126–O131": 1.49}, "broken_bonds_angstrom": {"Hf7–O131": 3.97, "Hf14–O126": 2.91}}, {"eV_higher": 0.34, "net_spin_moment_mu_B": 0, "new_bonds_angstrom": {"Hf2–O268": 2.12, "Hf8–O268": 2.24, "O143–O268": 1.49}}, {"eV_higher": 1.03, "net_spin_moment_mu_B": 2, "new_bonds_angstrom": {"Hf2–O268": 2.16, "Hf7–O268": 2.09}}]}}, {"charge": "−1", "formation_energy_eV": {"HSE06": 3.75, "HISS": 4.2, "r²SCAN": 2.61}, "in_HSE06": {"net_spin_moment_mu_B": 1, "atoms": [{"atom": "O268", "bonds_angstrom": {"Hf7": 2.07, "Hf2": 2.169}, "bond_angles_degrees": [105.3], "iao_charge": -0.48}], "new_bonds_angstrom": {"Hf2–O268": 2.17, "Hf7–O268": 2.07}, "largest_move_of_a_host_atom_angstrom": {"within 5 Å": 0.7, "beyond": 0.26}, "hirshfeld_spins": {"O268": 0.73, "O131": 0.17}, "hyperfine_couplings_MHz": [{"atom": "O268", "isotope": "O-17", "isotropic": -46.0, "principal_values": [-289.5, 75.8, 75.9]}, {"atom": "O131", "isotope": "O-17", "isotropic": -60.0, "principal_values": [-122.2, -29.3, -28.6]}, {"atom": "O230", "isotope": "O-17", "isotropic": -9.0, "principal_values": [-21.3, -3.0, -2.9]}, {"atom": "Hf4", "isotope": "Hf-177", "isotropic": 12.8, "principal_values": [11.0, 11.4, 16.0]}], "localised_orbitals": [{"eV": 3.88, "spin": "down", "filling": 0.0, "share_on_the_near_atoms": 0.94, "largest_shares": {"O268": 0.63, "O131": 0.16}}], "included_correction_for_periodic_images_eV": 0.06, "near_atoms_angstrom": {"O268": [0.67, -0.12, -0.12], "O131": [-1.18, 0.22, 1.11], "Hf7": [0.44, 1.3, 1.37], "Hf2": [1.21, -1.95, 0.92], "O143": [-0.35, -2.58, 0.04], "O119": [1.37, -0.44, 2.37], "O258": [1.55, 2.39, -0.15], "O230": [2.07, -0.64, -2.05], "O203": [-2.93, -0.42, -1.03], "O208": [-0.32, -0.68, -3.07], "Hf4": [-3.09, 0.13, 0.85], "O148": [0.83, 1.62, -2.67], "Si182": [1.09, 0.09, -3.07], "Si173": [0.91, 2.87, -1.61], "O193": [3.22, -1.24, 0.17], "O125": [-0.64, 3.04, 1.54], "Si172": [3.39, -0.33, -1.21]}}, "change of HSE06's formation energy in a cell of twice the area, eV": 0.0, "higher_forms_without_the_electronic_search": {"r²SCAN": [{"eV_higher": 0.27, "net_spin_moment_mu_B": 1, "new_bonds_angstrom": {"Hf2–O268": 2.19, "Hf7–O268": 2.17, "Si172–O268": 1.94}}, {"eV_higher": 0.35, "net_spin_moment_mu_B": 1, "new_bonds_angstrom": {"Hf4–O268": 2.11, "Hf7–O268": 2.05, "Hf18–O131": 2.26}}, {"eV_higher": 0.88, "net_spin_moment_mu_B": 1, "new_bonds_angstrom": {"Hf7–O268": 2.05, "Hf18–O131": 2.71, "Si173–O268": 1.91}}]}}, {"charge": "−2", "formation_energy_eV": {"HSE06": 5.96, "HISS": 7.07, "r²SCAN": 4.16}, "in_HSE06": {"net_spin_moment_mu_B": 0, "atoms": [{"atom": "O268", "bonds_angstrom": {"Si172": 1.825, "Hf7": 2.059, "Hf2": 2.123}, "bond_angles_degrees": [100.3, 103.9, 147.1], "iao_charge": -0.81}], "new_bonds_angstrom": {"Hf2–O268": 2.12, "Hf7–O268": 2.06, "Si172–O268": 1.82}, "largest_move_of_a_host_atom_angstrom": {"within 5 Å": 0.71, "beyond": 0.29}, "localised_orbitals": [{"eV": 1.22, "spin": "both", "filling": 1.0, "share_on_the_near_atoms": 0.84, "largest_shares": {"O268": 0.4, "O193": 0.11, "O230": 0.1, "O131": 0.09}}], "included_correction_for_periodic_images_eV": 0.29, "near_atoms_angstrom": {"O131": [-1.14, 0.43, 0.69], "O268": [1.52, -0.05, 0.04], "Hf7": [0.49, 1.24, 1.27], "O143": [-0.31, -2.44, 0.05], "Hf2": [1.29, -1.94, 0.98], "O119": [1.33, -0.49, 2.46], "O258": [1.51, 2.52, -0.14], "O230": [2.03, -0.82, -2.17], "Hf4": [-3.03, 0.17, 0.76], "O148": [0.87, 1.59, -2.6], "O208": [-0.4, -0.61, -3.1], "Si172": [3.02, -0.36, -0.95], "O203": [-3.02, -0.38, -1.13], "Si182": [1.07, 0.06, -3.08], "Si173": [0.9, 2.9, -1.62], "O125": [-0.55, 3.09, 1.54], "O193": [3.31, -1.53, 0.29]}}, "change of HSE06's formation energy in a cell of twice the area, eV": -0.05, "higher_forms_without_the_electronic_search": {"r²SCAN": [{"eV_higher": 0.24, "net_spin_moment_mu_B": 0, "new_bonds_angstrom": {"Hf2–O230": 1.89, "Hf2–O268": 2.62, "Hf6–O230": 2.1, "Si172–O268": 1.66, "Si182–O268": 1.63}, "broken_bonds_angstrom": {"Hf2–O102": 3.2, "Hf2–O119": 2.84, "Hf5–O239": 3.24, "Si172–O230": 3.95, "Si182–O230": 4.77}}, {"eV_higher": 0.3, "net_spin_moment_mu_B": 0, "new_bonds_angstrom": {"Hf4–O268": 1.96, "Hf7–O268": 1.97, "Hf18–O131": 2.06}, "broken_bonds_angstrom": {"Hf4–O101": 3.09, "Hf4–O137": 3.05}}, {"eV_higher": 1.08, "net_spin_moment_mu_B": 0, "new_bonds_angstrom": {"Hf7–O268": 1.96, "Hf18–O131": 2.41, "Si173–O268": 1.76}}]}}], "to_add_to_HSE06's_formation_energies_eV": {"with O from monoclinic HfO₂ that is in equilibrium with the element Hf": 5.45}, "agreement_of_the_functionals": {"formation_energies_of_one_sign": "5 of 5"}, "run_times": ["r²SCAN relaxation in our DFT code, 23 runs (267 to 268 atoms): 128 to 1,149 s each on 16 vCPUs (AMD EPYC, Intel Xeon, Intel Xeon 6975P-C, Intel Xeon Platinum 8259CL).", "search of the defect's forms with the learned potential PET-MAD, 2 runs (268 atoms): 347 to 399 s each on 16 vCPUs (AMD EPYC, Intel Xeon).", "r²SCAN single point with a search for lower states in our DFT code, 6 runs (267 to 268 atoms): 174 to 409 s each on 32 vCPUs (AMD EPYC, AMD EPYC 9755).", "r²SCAN rough single points on the proposed forms in our DFT code, 8 runs (268 atoms): 188 to 346 s each on 16 vCPUs (AMD EPYC, Intel Xeon).", "relaxations with a learned potential, and not DFT, 10 runs (268 atoms): 9 to 15 s each on one shared H100.", "r²SCAN relaxation in our DFT code, 18 runs (267 to 268 atoms): 15 to 44 s each on one H100.", "HSE06 relaxation in our DFT code (267 atoms): 445 s on 32 vCPUs (AMD EPYC).", "HSE06 single point with a search for lower states in our DFT code (267 atoms): 61 s on one H200.", "HSE06 relaxation in our DFT code, 13 runs (268 to 535 atoms): 23 to 201 s each on one H100.", "HSE06 single point with a search for lower states in our DFT code, 11 runs (268 atoms): 65 to 239 s each on one H100.", "HISS single point with a search for lower states in our DFT code, 5 runs (268 atoms): 82 to 115 s each on one H100.", "HISS single point with a search for lower states in our DFT code (267 atoms): 89 s on one H200.", "TASK single point with a search for lower states in our DFT code, 5 runs (268 atoms): 19 to 26 s each on one H100.", "TASK single point with a search for lower states in our DFT code (267 atoms): 20 s on one H200."]}